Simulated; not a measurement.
{"fragment": "MoP", "formula": "MoP", "face": "β-Mo₂N(001)", "about": "Part of a network of reactions for the thermal atomic layer deposition of Mo2N on itself. The slab was cut from the crystal at rev-vdW-DF2's lattice (a = 4.244, c = 7.987 Å), and is 10.3 Å thick, with its lowest 67% of atoms held and Mo and N outermost. In rev-vdW-DF2 it had the lowest surface energy of 12 endings with the film's own formula, of 8 low-index faces that aren't polar, each in its smallest cell. In rev-vdW-DF2's tests of this slab with Cl, CO and an adatom, a finer k-mesh than the energies' moved an energy of adsorption by up to 0.03 eV (1.3%), a wider cell (where the site was the same) by 0.01 eV (0.4%), and more held layers by 0.01 eV (0.6%), where the percentages are of those energies' mean size. In rev-vdW-DF2 3.5% of the bulk crystal's phonon modes are imaginary, down to 125i cm⁻¹, so it may distort, though this slab didn't. By that functional's static energies this ending would take up more N wherever the film is stable, so a lone fragment here binds to a face that would probably be partly covered. Vibrations are taken on a rigid slab, so by the reduced mass the stretch of a bond to one of its N, other than H's, can be a quarter or more too low. The film is taken to be this form of the crystal, though it may grow in another, or be amorphous.", "method": "Plane-wave PAW DFT. rev-vdW-DF2 made the structures and vibrations, from starts that learned potentials proposed, and r²SCAN+rVV10, optB88-vdW and RPBE are single points on those structures. optB88-vdW is close kin to rev-vdW-DF2, so their agreement shows little, and RPBE has no dispersion, so it binds large fragments too weakly. A star marks what is adsorbed. Each fragment is alone in its cell on a clean face, where a film that grows is crowded and rough. Energies are electronic, with no zero-point energy unless they say so. The slab is Mo72N36, with its lowest 72 atoms held, in a cell of 1.08 nm² by 25 Å, with a dipole correction. Its k-mesh is 2×2 shifted for structures and 3×3 shifted for energies, which are extrapolated from a Gaussian smearing of 0.2 eV. Each energy had a search for lower electronic states. rev-vdW-DF2's also tested for a magnet, and the other methods have spin only where it found one. Free molecules and solids were relaxed in rev-vdW-DF2 too, in cells and meshes of their own, and each method has one cutoff for them and the slab. Atoms count as bonded within 1.22 times the sum of their covalent radii plus 0.1 Å, and hollows of different stacking aren't told apart. Wavenumbers are with the slab held still, so by the reduced mass the stretch of a bond to one of its atoms is too low, by up to about half where that atom is much the lighter.", "search": "The learned potential PET-MAD relaxed 40 starts, which were made by docking it at random sites. It then tried 16 changes to the lowest. Another learned potential relaxed 48 more starts. DFT relaxed 2 of the proposed structures.", "known_errors": ["Against 9 binding energies of H, O and small molecules on Ru, Rh and Ir, derived from measurements, the mean absolute error was 0.33 eV (29% of the mean size) in rev-vdW-DF2, 0.49 (43%) in r²SCAN+rVV10, 0.33 (29%) in optB88-vdW and 0.29 (25%) in RPBE. In rev-vdW-DF2, all of them were too strong. RPBE's error is mostly that of NH₃ and two alkanes, which it binds too weakly or not at all. In rev-vdW-DF2, 7 differences between them of over 0.2 eV (0.61 on average) were 25% off, and 100% had the right sign. So rev-vdW-DF2 missed our pass mark (0.2 eV and 25%, with differences under 50% off and 85% right in sign). Trends between faces are barely tested. No measured case had a halogen, a precursor or a large ligand, or was on Mo or a compound.", "In all 26 whole reactions that were checked against tabulated enthalpies (of metal halides, carbonyls and RuO₄), all four methods put the way from the gaseous precursor to the film too far uphill, by a mean 1.6 to 1.9 eV a molecule (47% to 57% of the mean size). Their spread doesn't show this error, and how it's shared among the steps is unknown.", "A random 75 early fragments were searched again, about three times as hard and from another seed. In rev-vdW-DF2 that found a state over 0.1 eV lower (3% of a mean formation energy) in 6 of them, by at most 0.8 eV. The larger ones among them had had about 50 to 65 starts on PET-MAD, where later ones have 112."], "formation_energy_eV": {"reaction": "Mo(solid) + PH3(g) → MoP* + 1.5 H2(g)", "rev-vdW-DF2": -0.53, "r²SCAN+rVV10": -0.55, "optB88-vdW": -0.51, "RPBE": 0.0, "range": "0.55 eV, 138% of their mean size (0.04 eV without RPBE)", "signs": "too near zero to tell"}, "in_rev-vdW-DF2": {"bonded": "Mo to 3 Mo and 1 N; P to 4 Mo", "bonds_to_the_slab_Å": {"Mo1–N(s)": [1.98], "Mo1–Mo(s)": [2.31, 2.75, 3.04], "P2–Mo(s)": [2.53, 2.54, 2.61, 2.68]}, "own_bonds_Å": {"Mo1–P2": 2.41}, "bader_charge_e": -0.31, "bader_charges_e": {"Mo1": 0.44, "P2": -0.74}, "work_function_eV": {"clean": 4.15, "with_it": 4.1}, "d_band_centre_of_the_bonded_atoms_when_clean_eV": -0.31, "largest_move_of_a_slab_atom_Å": 0.34, "wavenumbers_cm-1": "96 150 203 239 250 336", "poses_and_their_eV_above_it_on_the_structures_mesh": [["Mo to 3 Mo and 1 N; P to 4 Mo", 0.0], ["Mo to 3 Mo and 1 N; P to 4 Mo", 0.04]], "structure_Å": "Mo1 0.00 0.00 1.53; P2 2.36 0.45 1.33; Mo(s) 0.90 -1.13 -0.26; N(s) -0.95 0.69 -0.07; Mo(s) -2.24 -1.07 -0.23; Mo(s) 0.87 1.95 -0.20; Mo(s) 3.73 1.89 -0.25; Mo(s) 3.76 -0.94 -0.25"}, "run_times": ["a search for a fragment's poses with the learned potential PET-MAD (110 atoms): 319 s on 16 vCPUs (Intel Xeon).", "relaxations with a learned potential, and not DFT (110 atoms): 7 s on one shared H100.", "rev-vdW-DF2 relaxation of a slab, 3 runs (108 to 110 atoms): 56 to 765 s each on 16 vCPUs (AMD EPYC, Intel Xeon).", "rev-vdW-DF2 single point on a slab, with a search for lower electronic states, 3 runs (108 to 110 atoms): 35 to 562 s each on 16 vCPUs (AMD EPYC, Intel Xeon).", "r²SCAN+rVV10 single point on a slab, with a search for lower electronic states, 2 runs (108 to 110 atoms): 332 to 422 s each on 16 vCPUs (Intel Xeon).", "optB88-vdW single point on a slab, with a search for lower electronic states, 2 runs (108 to 110 atoms): 95 to 247 s each on 16 vCPUs (Intel Xeon).", "RPBE single point on a slab, with a search for lower electronic states, 2 runs (108 to 110 atoms): 81 to 180 s each on 16 vCPUs (Intel Xeon).", "rev-vdW-DF2 force constants of an adsorbate by finite differences in the DFT code (110 atoms): 225 s on 16 vCPUs (AMD EPYC)."]}